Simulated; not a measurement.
{"formula": "Hf3Zr3ZnBi2", "space_group": "P-62m", "property": "relaxed structure and formation energy", "method": {"name": "r²SCAN", "program": "dft", "known_error": "On compounds other than oxides and halides in our tests, it missed measured formation enthalpies by 0.06 eV per atom and volumes by 1.6% on average. Its competing phases and elements may have used any of our builds. Put on one zero, their energies agreed within 0.13 meV per atom in nine of ten, but about one magnetic run in fifty ended in another state."}, "notes": ["A learned potential took the relaxation's first steps, and DFT finished it. No distortion of lower symmetry was looked for, except any that an order of spins or orbitals brings, so the crystal may be unstable against one.", "The values with spin–orbit coupling rest on a further run, with no atom moved. All the others leave it out. In our tests on four compounds of Pb, formation energies lay 0.12 eV per atom below measured enthalpies on average without the coupling, and 0.03 below with it.", "The hull is built from a list of measured and predicted phases of these elements, in the same method. Most of those were relaxed by a learned potential and then loosely by DFT, which in a few left the potential's cell as it was.", "In our tests the cohesive energies of 22 transition metals missed by 0.4 eV per atom on average, and a compound carries its elements' errors in proportion.", "Without spin–orbit coupling, which lowers free atoms of Tl, Pb, Bi and Po, the cohesive energy is too high.", "The states at the Fermi level are averaged over about 0.1 eV.", "Our list of phases has no other structure of this formula, so none was compared."], "structure": {"cell": {"a": 7.698, "c": 3.905}, "sites": [["Hf", "3f", 0.2352, 0, 0], ["Zr", "3g", 0.6038, 0, 0.5], ["Zn", "1b", 0, 0, 0.5], ["Bi", "2c", "1/3", "2/3", 0]], "relaxed_in": "r²SCAN", "before_relaxation": {"source": "a calculated one from the Open Quantum Materials Database", "space_group": "P-62m", "cell": {"a": 7.739, "c": 3.897}, "sites": [["Hf", "3f", 0.2361, 0, 0], ["Zr", "3g", 0.6051, 0, 0.5], ["Zn", "1b", 0, 0, 0.5], ["Bi", "2c", "1/3", "2/3", 0]]}}, "values": {"formation_energy_eV_per_atom": -0.372, "energy_above_hull_meV_per_atom": 0, "cohesive_energy_eV_per_atom": 5.06, "band_gap_eV": 0.0, "states_at_fermi_level_per_eV_per_atom": 0.45, "unenhanced_sommerfeld_coefficient_mJ_per_K2_per_mol_of_atoms": 1.07, "density_g_per_cm3": 10.71, "volume_Å3_per_atom": 22.27, "magnetic_order": "none", "formation_energy_with_spin_orbit_eV_per_atom": -0.351, "band_gap_with_spin_orbit_eV": 0.0, "states_at_fermi_level_with_spin_orbit_per_eV_per_atom": 0.47, "dimensions_of_bonding": 3, "is_polar": false, "nearest_neighbours_Å": {"Hf–Zn": 2.66, "Hf–Bi": 3.02, "Zr–Zn": 3.05}, "neighbours": {"Hf": "2 Zn at 2.66 Å (94° apart), 2 Bi at 3.02 Å, 2 Hf at 3.14 Å and 6 Zr (4 at 3.30 and 2 at 3.44 Å)", "Zr": "1 Zn at 3.05 Å, 4 Bi at 3.06 Å and 6 Hf (4 at 3.30 and 2 at 3.44 Å)", "Zn": "6 Hf at 2.66 Å and 3 Zr at 3.05 Å", "Bi": "3 Hf at 3.02 Å and 6 Zr at 3.06 Å"}, "shortest_distances_of_other_pairs_Å": {"Zr–Zr": 3.9, "Zn–Zn": 3.9, "Bi–Bi": 3.9}, "lowest_mixture_of_other_formulas": [{"formula": "Zr5ZnBi3", "space_group": "P6_3/mcm", "share_of_atoms": 0.6, "formation_energy_eV_per_atom": -0.519, "structure_is_by_analogy": true}, {"formula": "Hf", "share_of_atoms": 0.2}, {"formula": "Hf2Zn", "space_group": "I4/mmm", "share_of_atoms": 0.1, "formation_energy_eV_per_atom": -0.202, "structure_is_from": "the Materials Project"}, {"formula": "Hf6ZnBi2", "space_group": "P-62m", "share_of_atoms": 0.1, "formation_energy_eV_per_atom": -0.242, "structure_is_from": "Alexandria"}], "energy_above_that_mixture_meV_per_atom": -16}, "notes_on_the_results": {"notes": ["The formation energy is relative to hcp Hf, ω-Zr (lower in r²SCAN than its usual form), hcp Zn and rhombohedral Bi.", "The relaxed crystal is itself among the listed phases, one from OQMD.", "No lower state came from starting with parallel or opposed spins."]}, "run_times": {"relaxation_and_ground_state": ["The learned potential PET-MAD, first guess at the structure, which DFT may not use (9 atoms): 13 s on 4 vCPUs (AMD EPYC).", "r²SCAN single point, 10 runs (9 atoms): from 12 s (225 k-points, light settings) to 38 s (225 k-points, spin-polarised, light settings) on 4 vCPUs (AMD EPYC), summing to 3.8 min.", "r²SCAN single point, 4 runs (18 atoms, spin-polarised, light settings): from 17 s (5×5×5 k-mesh) to 49 s (180 k-points) on 16 vCPUs (AMD EPYC), summing to 2.4 min.", "r²SCAN relaxation (9 atoms, 250 k-points, 5 steps): 34 s on 4 vCPUs (AMD EPYC).", "r²SCAN single point with band energies (9 atoms, 250 k-points, bands at 128 k-points): 9 s on 16 vCPUs (AMD EPYC).", "r²SCAN single point with density of states (9 atoms, 128 k-points, 1,024-point k-mesh for the density of states): 29 s on 4 vCPUs (AMD EPYC).", "r²SCAN+SOC single point with density of states (9 atoms, 128 k-points, 1,024-point k-mesh for the density of states): 34 s on 16 vCPUs (AMD EPYC).", "Together these used 69 vCPU-minutes."]}}